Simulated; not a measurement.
{"formula": "LiNi4Al3", "space_group": "P4/mmm", "property": "optical response and colour of a metal", "method": {"name": "r²SCAN", "program": "dft", "known_error": "In our tests on 21 metals, its reflectance near 633 nm missed the measured one by 4 percentage points in the median, but by 19 to 28 in copper, TiN and AuAl₂, and in an earlier test by 38 in VN."}, "notes": ["The spectrum is that of independent particles, without local fields or spin–orbit coupling. The free electrons' damping isn't calculated, but taken as 0.1 eV. The transitions between bands are smeared by 0.1 eV, and their lifetimes, which would smooth peaks and dips, are left out.", "A reflectance is a flat surface's at normal incidence, and the colour is that of its mirror reflection in daylight. They and ε are means over polarisations. The film is free-standing and has that mean ε, and the sunlight is AM1.5G. The sphere is far smaller than the wavelength, and a value for a range is a mean over photon energy.", "The lowest plasmon is taken as the first energy at which ε₁ rises through zero with an ε₂ under 2, or under 5 if that zero is sharp. The strongest peak of energy loss can lie far higher. Over 8 eV ε₁ often grazes zero, so the plasmon can be many eV wide, and another zero could have counted. Its energy hasn't been tested against measurement."], "values": {"unscreened_plasma_energy_of_free_electrons_eV": 6.14, "polarisation_of_plasmon_and_onset": "none, as they are those of the mean ε", "lowest_plasmon_eV": 16.65, "interband_onset_eV": null, "reflectance_percent": {"450 nm": 44, "550 nm": 46, "633 nm": 56, "650 nm": 57}, "permittivity_at_633_nm": {"ε1": -5.1, "ε2": 11}, "interband_ε2": {"0.5 eV": 55, "0.75 eV": 20, "1 eV": 18, "1.25 eV": 15, "1.5 eV": 13, "2 eV": 10, "3 eV": 11, "5 eV": 8.1}, "plasmonic_quality_−ε1/ε2_at_633_nm": 0.47, "colour_CIELAB": {"L*": 75, "a*": 7, "b*": 4, "C*": 8}, "sunlight_absorbed_by_an_opaque_piece_percent": 37, "daylight_through_a_10_nm_film_percent": 40, "width_of_hyperbolic_range_eV": 0.0, "absorption_of_a_small_sphere_in_water_um2_per_um3": {"400 to 700 nm": 23, "700 to 1350 nm": 6.2}, "mean_interband_ε2_from_800_to_2500_nm": 21}, "structure": {"cell": {"a": 2.842, "c": 11.395}, "sites": [["Li", "1a", 0, 0, 0], ["Ni", "2h", 0.5, 0.5, 0.1244], ["Ni", "2h", 0.5, 0.5, 0.3738], ["Al", "1b", 0, 0, 0.5], ["Al", "2g", 0, 0, 0.2446]], "relaxed_in": "r²SCAN", "starting_structure": "a calculated one from the Alexandria database"}, "ground_state": {"method": "r²SCAN", "program": "dft", "energy_above_hull_meV_per_atom": 39, "magnetic_order": "none"}, "notes_on_the_results": {"notes": ["The mean ε₁ first rises through zero at 2.42 eV, but with an ε₂ of 10 that is too damped to count as a plasmon. The lowest zero that is sharp, or has little loss, is the plasmon at 16.65 eV.", "Up to 8 eV, the mean ε₂ of the transitions between bands has a local peak of 11 at 4.6 eV. It is already over 1 at 0.3 eV, the lowest energy that is looked at, so no onset is given. A clear window, in which it stays under 1 just above the plasmon, is looked for only where the plasmon lies under 5 eV.", "Between 0.5 and 5 eV, a small sphere of it in water absorbs with its most prominent peak at 3.64 eV, where its cross-section for each volume is 46 μm² per μm³ and ε is −0.85 + 7.0i for the polarisation that absorbs most. By 5 eV that cross-section has risen further, to 63. The sphere's plasmon needs ε₁ near −3.5 and a small ε₂.", "From 4.18 eV to 4.66 eV, ε₁ is negative for one polarisation and positive for another, and that is the widest of several such stretches. But to count as hyperbolic it has to be larger in size than ε₂ in both, and no such range is 0.05 eV wide. Within that stretch it comes nearest at 4.56 eV, where ε is 4.0 + 13i across c and −1.9 + 8.1i along c."]}, "run_times": {"this_property": ["r²SCAN single point with independent-particle optics (8 atoms, 676 k-points, 338-point k-mesh for the optics, 95 bands, k·p interpolation between the k-points): 81 s on 4 vCPUs (Intel Xeon)."]}}